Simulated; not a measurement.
{"formula": "La2Ga6Sn", "space_group": "P-3m1", "property": "relaxed structure and formation energy", "method": {"name": "r²SCAN", "program": "dft", "known_error": "On alloys and other crystals with few anions or none in our tests, it missed measured formation enthalpies by 0.05 eV per atom and volumes by 1.5% on average. Its competing phases and elements may have used any of our builds. Put on one zero, their energies agreed within 0.13 meV per atom in nine of ten, but about one magnetic run in fifty ended in another state."}, "notes": ["A learned potential took the relaxation's first steps, and DFT finished it. No distortion of lower symmetry was looked for, except any that an order of spins or orbitals brings, so the crystal may be unstable against one.", "The values with spin–orbit coupling rest on a further run, with no atom moved. All the others leave it out.", "The hull is built from a list of measured and predicted phases of these elements, in the same method. Most of those were relaxed by a learned potential and then loosely by DFT, which in a few left the potential's cell as it was.", "The states at the Fermi level are averaged over about 0.1 eV.", "The formation energy is relative to double hcp La, α-Ga and grey Sn.", "Our list of phases has no other structure of this formula, so none was compared.", "r²SCAN puts grey tin, the reference for Sn, about 0.1 eV per atom too far below white tin, the metal (against the real difference in Mehl et al., arXiv:2010.07168). So a metal's formation energy can be about 0.1 eV too high for each Sn atom, as our fit to measured intermetallics also finds, with a wide scatter. That changes its energy above the hull only where elemental Sn is a competing phase."], "values": {"formation_energy_eV_per_atom": -0.525, "energy_above_hull_meV_per_atom": 80, "cohesive_energy_eV_per_atom": 3.65, "band_gap_eV": 0.0, "states_at_fermi_level_per_eV_per_atom": 0.37, "unenhanced_sommerfeld_coefficient_mJ_per_K2_per_mol_of_atoms": 0.87, "density_g_per_cm3": 6.96, "volume_Å3_per_atom": 21.59, "magnetic_order": "none", "formation_energy_with_spin_orbit_eV_per_atom": -0.526, "band_gap_with_spin_orbit_eV": 0.0, "states_at_fermi_level_with_spin_orbit_per_eV_per_atom": 0.37, "dimensions_of_bonding": 3, "is_polar": false, "nearest_neighbours_Å": {"Ga–Ga": 2.66, "Ga–Sn": 2.85, "La–Ga": 3.28}, "neighbours": {"La": "12 Ga (3 at 3.28, 6 at 3.33 and 3 at 3.35 Å), 3 Sn at 3.68 Å and 3 La at 3.96 Å", "Ga": "4 Ga (2 at 2.66 and 2 at 2.75 Å), 1 Sn at 2.85 Å and 4 La (1 at 3.28, 2 at 3.33 and 1 at 3.35 Å)", "Sn": "6 Ga at 2.85 Å and 6 La at 3.68 Å [icosahedron]"}, "lowest_mixture_of_other_formulas": [{"formula": "LaGa3", "space_group": "C2/m", "share_of_atoms": 0.889, "formation_energy_eV_per_atom": -0.682, "structure_is_by_analogy": true}, {"formula": "Sn", "share_of_atoms": 0.111}], "energy_above_that_mixture_meV_per_atom": 80}, "structure": {"cell": {"a": 6.21, "c": 5.819}, "sites": [["La", "2d", "1/3", "2/3", 0.1445], ["Ga", "6i", 0.1859, 0.8141, 0.6507], ["Sn", "1a", 0, 0, 0]], "relaxed_in": "r²SCAN", "before_relaxation": {"source": "a calculated one from the Alexandria database", "space_group": "P-3m1", "cell": {"a": 6.229, "c": 5.891}, "sites": [["La", "2d", "1/3", "2/3", 0.1451], ["Ga", "6i", 0.1856, 0.8144, 0.6524], ["Sn", "1a", 0, 0, 0]]}}, "notes_on_the_results": {"notes": ["No lower state came from starting with parallel or opposed spins."]}, "run_times": {"relaxation_and_ground_state": ["The learned potential PET-MAD, first guess at the structure, which DFT may not use (9 atoms): 13 s on 4 vCPUs (AMD EPYC).", "r²SCAN single point, 7 runs (9 atoms): from 8 s (180 k-points, light settings) to 24 s (576 k-points) on 4 vCPUs (AMD EPYC), summing to 99 s.", "r²SCAN single point, 4 runs (18 atoms, spin-polarised, light settings): from 10 s to 13 s (both of those: 108 k-points) on 16 vCPUs (AMD EPYC), summing to 46 s.", "r²SCAN relaxation (9 atoms, 180 k-points, 5 steps): 14 s on 4 vCPUs (AMD EPYC).", "r²SCAN relaxation (9 atoms, 576 k-points, 3 steps): 11 s on 16 vCPUs (AMD EPYC).", "r²SCAN single point with band energies (9 atoms, 336 k-points, bands at 143 k-points): 12 s on 16 vCPUs (AMD EPYC).", "r²SCAN single point with density of states (9 atoms, 5×5×5 k-mesh, 10×10×10 k-mesh for the density of states): 17 s on 4 vCPUs (AMD EPYC).", "r²SCAN+SOC single point with density of states (9 atoms, 5×5×5 k-mesh, 10×10×10 k-mesh for the density of states): 22 s on 16 vCPUs (AMD EPYC).", "Together these used 34 vCPU-minutes."]}}